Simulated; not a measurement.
{"series": "The Pd adatom on Pd2Si (Fe2P type)", "what_changes": "the face", "about": "These values are gathered from the members' own records, and the series may have further members that aren't given here. A pair of members is compared in the methods that have both. The methods disagree on it if two put it in opposite orders, each by more than any stated margin, and it's otherwise too close to tell if one is within that margin. Signs are counted likewise. A percentage is null where the mean size is within the margin. Agreement between methods doesn't show that they're right.", "quantities": [{"quantity": "its migration barrier in the easiest direction, in eV", "methods_and_checks": ["Plane-wave DFT, on the structures of each member's meta-GGA, which began from a learned potential's search. PBEsol and RPBE are single points. A migration barrier is the highest saddle of the lowest route found on which the defect advances without end, over the lowest form that has the same atoms, which needn't lie on that route. The faces are bare and relaxed, and are ideal cuts unless a note says otherwise. A plane's energy here is the mean of an ideal cut's two sides, so a single face of another plane can be lower. This method missed its lab check. The main method differed from 11 measured barriers of a metal's own adatom, on faces of Al, Cu, Ir, Rh and W, by 22% on average (9 too high), and gave no value for 1 more. Our limit for passing is 20%. Vacancies, formation energies and compounds' faces are unchecked."], "members": [{"member": "(0001)", "note": "Its cell has 81 sites.", "r²SCAN": 0.5, "PBEsol": 0.58, "RPBE": 0.4}, {"member": "(10-10)", "note": "Its cell has 90 sites.", "r²SCAN": 0.67, "PBEsol": 0.74, "RPBE": 0.71}, {"member": "(10-11)", "note": "Its cell has 87 sites.", "r²SCAN": 1.01, "PBEsol": 1.14, "RPBE": 0.91}, {"member": "(11-20)", "note": "Its cell has 78 sites. From the route's own lowest form its barrier is 0.30 eV in r²SCAN. In r²SCAN the Pd adatom on (11-20) forms for under 0.15 eV, so in equilibrium this face wouldn't stay as it was cut. In r²SCAN the Pd vacancy on (11-20) forms for under 0.15 eV, so in equilibrium this face wouldn't stay as it was cut.", "r²SCAN": 0.78, "PBEsol": 0.95, "RPBE": 0.72}, {"member": "(11-21)", "note": "Its cell has 108 sites. From the route's own lowest form its barrier is 0.52 eV in r²SCAN. Its face's top atoms have shifted, to a form that DFT puts under the ideal cut.", "r²SCAN": 0.74, "PBEsol": 0.66, "RPBE": 0.66}], "agreement": {"margin": 0.05, "all methods": {"on_each_member's_sign": {"agree": 5, "disagree": 0}, "on_each_pair's_order": {"agree": 7, "disagree": 1, "too_close_to_tell": 2}}, "PBEsol against r²SCAN": {"on_each_member's_sign": {"agree": 5, "disagree": 0}, "on_each_pair's_order": {"agree": 8, "disagree": 1, "too_close_to_tell": 1}, "mean_difference": 0.074, "mean_absolute_difference_as_percent_of_the_mean_size": 14.3, "mean_absolute_difference_in_changes_between_members_as_percent_of_their_mean_size": 49.6}, "RPBE against r²SCAN": {"on_each_member's_sign": {"agree": 5, "disagree": 0}, "on_each_pair's_order": {"agree": 7, "disagree": 0, "too_close_to_tell": 3}, "mean_difference": -0.06, "mean_absolute_difference_as_percent_of_the_mean_size": 10.3, "mean_absolute_difference_in_changes_between_members_as_percent_of_their_mean_size": 28.3}}}, {"quantity": "its activation energy in the easiest direction, with its effective formation from the bulk at the exact composition, in eV", "methods_and_checks": ["Plane-wave DFT, on the structures of each member's meta-GGA, which began from a learned potential's search. PBEsol and RPBE are single points. A migration barrier is the highest saddle of the lowest route found on which the defect advances without end, over the lowest form that has the same atoms, which needn't lie on that route. The faces are bare and relaxed, and are ideal cuts unless a note says otherwise. A plane's energy here is the mean of an ideal cut's two sides, so a single face of another plane can be lower. This method missed its lab check. The main method differed from 11 measured barriers of a metal's own adatom, on faces of Al, Cu, Ir, Rh and W, by 22% on average (9 too high), and gave no value for 1 more. Our limit for passing is 20%. Vacancies, formation energies and compounds' faces are unchecked."], "members": [{"member": "(0001)", "note": "Its cell has 81 sites. The crystal distorts easily: one vacancy or antisite can shift half of the bulk cell's atoms by about 0.08 Å or more, so its defects' energies and entropies may depend on the cell more than most crystals' do. The perfect crystal is close to unstable: its cell's softest vibration, of 0.4 THz, goes to 0.8i THz when its lengths grow by 1%. So its harmonic entropies and prefactors, and the numbers of defects and rates that rest on them, may be off tenfold or more.", "r²SCAN": 1.17, "PBEsol": 1.25, "RPBE": 0.91}, {"member": "(10-10)", "note": "Its cell has 90 sites. The crystal distorts easily: one vacancy or antisite can shift half of the bulk cell's atoms by about 0.08 Å or more, so its defects' energies and entropies may depend on the cell more than most crystals' do. The perfect crystal is close to unstable: its cell's softest vibration, of 0.4 THz, goes to 0.8i THz when its lengths grow by 1%. So its harmonic entropies and prefactors, and the numbers of defects and rates that rest on them, may be off tenfold or more.", "r²SCAN": 0.96, "PBEsol": 1.04, "RPBE": 0.86}, {"member": "(10-11)", "note": "Its cell has 87 sites. The crystal distorts easily: one vacancy or antisite can shift half of the bulk cell's atoms by about 0.08 Å or more, so its defects' energies and entropies may depend on the cell more than most crystals' do. The perfect crystal is close to unstable: its cell's softest vibration, of 0.4 THz, goes to 0.8i THz when its lengths grow by 1%. So its harmonic entropies and prefactors, and the numbers of defects and rates that rest on them, may be off tenfold or more.", "r²SCAN": 1.17}, {"member": "(11-21)", "note": "Its cell has 108 sites. From the route's own lowest form its barrier is 0.52 eV in r²SCAN. Its face's top atoms have shifted, to a form that DFT puts under the ideal cut. The crystal distorts easily: one vacancy or antisite can shift half of the bulk cell's atoms by about 0.08 Å or more, so its defects' energies and entropies may depend on the cell more than most crystals' do. The perfect crystal is close to unstable: its cell's softest vibration, of 0.4 THz, goes to 0.8i THz when its lengths grow by 1%. So its harmonic entropies and prefactors, and the numbers of defects and rates that rest on them, may be off tenfold or more.", "r²SCAN": 1.61, "PBEsol": 1.62, "RPBE": 1.3}], "agreement": {"margin": 0.05, "all methods": {"on_each_member's_sign": {"agree": 3, "disagree": 0}, "on_each_pair's_order": {"agree": 2, "disagree": 0, "too_close_to_tell": 1}}, "PBEsol against r²SCAN": {"on_each_member's_sign": {"agree": 3, "disagree": 0}, "on_each_pair's_order": {"agree": 3, "disagree": 0}, "mean_difference": 0.0567, "mean_absolute_difference_as_percent_of_the_mean_size": 4.5, "mean_absolute_difference_in_changes_between_members_as_percent_of_their_mean_size": 10.8}, "RPBE against r²SCAN": {"on_each_member's_sign": {"agree": 3, "disagree": 0}, "on_each_pair's_order": {"agree": 2, "disagree": 0, "too_close_to_tell": 1}, "mean_difference": -0.223, "mean_absolute_difference_as_percent_of_the_mean_size": 17.9, "mean_absolute_difference_in_changes_between_members_as_percent_of_their_mean_size": 32.3}}}]}